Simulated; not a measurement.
{"formula": "Ba5OSe4", "space_group": "I4", "property": "Seebeck coefficient against doping and temperature", "of": {"carriers": "holes"}, "method": {"name": "Boltzmann equation at a constant relaxation time, on r²SCAN's bands with spin–orbit coupling and without rVV10", "program": "The DFT code and BoltzTraP2 26.3.1", "known_error": "In our only tests with gaps over 1 eV in r²SCAN, on three oxides and TiCoSb, whose gaps reach 2.2 eV, it fell short of all 14 measured coefficients, typically by a third."}, "notes": ["BoltzTraP2 interpolated the bands from 233 k-points that symmetry leaves distinct, and misses further points near the edges by about 1 meV.", "Each mass is that of one parabolic band with as many holes and the same conductivity or Seebeck coefficient.", "The values without an axis are for grains of all orientations side by side.", "While one sign of carrier conducts, the coefficient depends on how the relaxation time changes with energy, and not on its length. The second set of values has scattering in proportion to the density of states, which in doped crystals missed measurements by more, nearly always falling short, and sometimes had the wrong sign.", "The highest power factor is sought among the dopings of 10¹⁷ to 10²¹ per cm³ that give the coefficient the carriers' own sign, and leave the Fermi level within 0.5 eV of the gap.", "Doping only moves the Fermi level in the static crystal's bands, which is crude at 10²¹ per cm³. Phonon drag and polarons are left out, and whether the crystal can be so doped or so heated isn't calculated.", "The remaining notes are on the crystal's structure and ground state.", "The gap in r²SCAN+rVV10 is typically 20 to 30% too narrow, by our tests."], "structure": {"cell": {"a": 10.071, "c": 6.557}, "sites": [["Ba", "2a", 0, 0, 0], ["Ba", "8c", 0.0894, 0.2741, 0.4414], ["O", "2a", 0, 0, 0.3828], ["Se", "8c", 0.093, 0.3008, 0.9374]], "relaxed_in": "r²SCAN+rVV10", "starting_structure": "a calculated one from the Alexandria database"}, "values": {"net_doping_per_cm3": [1e+18, 1e+19, 1e+20, 1e+21], "seebeck_coefficient_microvolt_per_K": {"300 K": [538, 344, 182, 78], "600 K": [680, 482, 292, 129], "900 K": [743, 545, 349, 166]}, "seebeck_coefficient_with_scattering_by_density_of_states_microvolt_per_K": {"300 K": [440, 246, 82, 23], "600 K": [565, 368, 182, 55], "900 K": [643, 445, 252, 91]}, "seebeck_coefficient_by_axis_microvolt_per_K": {"a": {"300 K": [526, 332, 170, 73], "600 K": [666, 468, 279, 119], "900 K": [729, 531, 335, 153]}, "c": {"300 K": [625, 429, 244, 94], "600 K": [732, 534, 337, 155], "900 K": [784, 586, 389, 199]}}, "conductivity_over_relaxation_time_1e18_per_ohm_m_s": {"300 K": [0.03, 0.3, 2.7, 20], "600 K": [0.022, 0.22, 2.1, 17], "900 K": [0.017, 0.17, 1.7, 15]}, "conductivity_over_relaxation_time_by_axis_1e18_per_ohm_m_s": {"a": {"300 K": [0.04, 0.39, 3.4, 23], "600 K": [0.027, 0.26, 2.5, 19], "900 K": [0.019, 0.19, 1.9, 15]}, "c": {"300 K": [0.011, 0.11, 1.3, 16], "600 K": [0.014, 0.14, 1.4, 14], "900 K": [0.014, 0.14, 1.4, 13]}}, "fermi_level_below_the_valence_band_top_eV": {"300 K": [-0.09, -0.03, 0.04, 0.16], "600 K": [-0.26, -0.14, -0.02, 0.14], "900 K": [-0.47, -0.29, -0.11, 0.1]}, "conductivity_mass_in_electron_masses": {"300 K": [0.93, 0.95, 1.0, 1.4], "600 K": [1.3, 1.3, 1.3, 1.6], "900 K": [1.6, 1.6, 1.6, 1.9]}, "seebeck_mass_in_electron_masses": {"300 K": [1.4, 1.4, 1.8, 2.7], "600 K": [2.1, 2.1, 2.2, 2.5], "900 K": [2.3, 2.3, 2.3, 2.4]}, "highest_power_factor_over_relaxation_time_1e10_W_per_m_K2_s": {"300 K": 14, "600 K": 30, "900 K": 41}, "doping_at_that_power_factor_per_cm3": {"300 K": 6e+20, "600 K": 7e+20, "900 K": 9e+20}, "seebeck_coefficient_at_that_power_factor_microvolt_per_K": {"300 K": 101, "600 K": 154, "900 K": 172}, "gap_of_these_bands_eV": 2.32}, "ground_state": {"method": "r²SCAN+rVV10", "program": "dft", "energy_above_hull_meV_per_atom": 85, "magnetic_order": "none"}, "notes_on_the_results": {"notes": ["The bands have a gap of 2.32 eV, against a gap of 2.44 eV without spin–orbit coupling.", "Within 0.3 eV of their top, the valence bands have maxima at Γ (one valley), at Γ (one valley, 0.06 eV lower) and at the zone-boundary point k = (1, 0, 0) (one valley, 0.12 eV lower). Here k is in the reciprocal axes of the conventional cell. Valleys with a barrier of under 15 meV between them count as one."]}, "run_times": {"this_property": ["r²SCAN single point, 2 runs (10 atoms): 12 s (32 k-points) and 20 s (108 k-points) on 4 vCPUs (AMD EPYC).", "r²SCAN single point with band energies, 6 runs (10 atoms, 32 k-points): from 13 s (bands at 6 k-points) to 28 s (bands at 37 k-points) on 4 vCPUs (AMD EPYC), summing to 1.8 min.", "r²SCAN+SOC single point with band energies, 3 runs (10 atoms, 32 k-points): from 31 s (bands at 20 k-points) to 2.1 min (bands at 120 k-points) on 16 vCPUs (Intel Xeon), summing to 4.3 min.", "BoltzTraP2, band interpolation and Boltzmann transport (10 atoms, 34 bands, 233 irreducible k-points): 7 s on 4 vCPUs (AMD EPYC).", "BoltzTraP2, band interpolation and search for valleys (10 atoms, 34 bands, 233 irreducible k-points): 3 s on 4 vCPUs (AMD EPYC).", "Together these used 78 vCPU-minutes."]}}